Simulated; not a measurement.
{"formula": "HgMn(SeCN)4", "space_group": "I-4", "property": "magnetic ground state among collinear orders", "method": {"name": "r²SCAN", "program": "dft", "known_error": "On insulators without a U in our tests, it told rightly whether a magnet has a net moment or is an antiferromagnet in 124 of 135, missed measured ordered moments by 0.4 μB on average, and gave an order to 9 of 22 that really have none. Its competing phases and elements may have used any of our builds. Put on one zero, their energies agreed within 0.13 meV per atom in nine of ten, but about one magnetic run in fifty ended in another state."}, "notes": ["The moments are spins alone, and a site's is that within a sphere whose radius is about 0.4 of its atom's shortest bond.", "The values with spin–orbit coupling rest on a further run, with no atom moved and the spins started along c. All the others leave it out."], "caution": "Some of these results are doubtful; see the notes after them.", "structure": {"cell": {"a": 11.47, "c": 4.817}, "sites": [["Hg", "2a", 0, 0, 0], ["Mn", "2c", 0, 0.5, 0.25], ["C", "8g", 0.0728, 0.2792, 0.885], ["N", "8g", 0.0448, 0.361, 0.0123], ["Se", "8g", 0.1184, 0.1555, 0.6852]], "relaxed_in": "r²SCAN", "starting_structure": "a measured one from the Crystallography Open Database"}, "values": {"magnetic_order": "antiferromagnetic", "kind_of_order_is_decided_in_this_method": true, "net_moment_μB_per_formula_unit": 0.0, "site_moments_μB": {"Mn": [3.92, -3.92]}, "with_spin_orbit": {"sizes_of_spin_moments_μB": {"Mn": 3.92}}, "without_it_on_the_same_k_points": {"sizes_of_spin_moments_μB": {"Mn": 3.92}}, "list_of_orders": [{"order": "the ground state's order (spins opposed in none of the Mn–Mn pairs at 4.82 Å and half at 8.46 Å)", "energy_meV_per_magnetic_atom": -0.9}, {"order": "spins opposed in all of the Mn–Mn pairs at 4.82 Å and half at 8.46 Å", "energy_meV_per_magnetic_atom": -0.8}, {"order": "spins opposed in none of the Mn–Mn pairs at 4.82 Å and all at 8.46 Å", "energy_meV_per_magnetic_atom": -0.2}, {"order": "parallel spins", "energy_meV_per_magnetic_atom": 0}]}, "ground_state": {"method": "r²SCAN", "program": "dft", "energy_above_hull_meV_per_atom": 329}, "notes_on_the_results": {"notes": ["By their coarse meshes of k-points, the list's energies can be several meV off.", "The lowest orders that were compared lie within 1 meV per magnetic atom of each other, so in this method the crystal would order only below about 10 K, if at all, unless other pairs of spins couple more strongly.", "Its volume ends 5% larger than in the measured structure from which it began, which is beyond the usual error.", "Spins are parallel out to 4.82 Å, and opposed in half of the Mn–Mn pairs at 8.46 Å and in none at 9.63 Å. The spins form alternating (110) layers, 8.1 Å apart.", "This is the lowest state found from four collinear starts. The list's distances and energies, per Mn, are from rougher runs with fewer k-points, on the structure relaxed from parallel spins. With the full k-points, and relaxed only where that promised a gain, this state lies 0.9 meV per Mn below parallel spins. Relaxing this order promised next to no gain, so its structure is the one to which the parallel start relaxed.", "Without a U, the gap in r²SCAN of a compound with moments on an open d shell can be several times too narrow."]}}